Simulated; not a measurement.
{"formula": "PbInSe2Br", "space_group": "P2_1/m", "property": "refractive index and optical absorption", "method": {"name": "r²SCAN+rVV10 by independent particles, moved to HSE06's gap, without excitons, local fields, phonons or spin–orbit coupling", "program": "dft", "known_error": "In our tests on 54 crystals with direct gaps over 1.2 eV, it missed the refractive index measured below the gap by 3% on average, while Abbe numbers were about a quarter too high, and absorption near the edge was often only half the measured."}, "notes": ["Local fields would lower the index and the absorption most for light polarised perpendicular to its layers. In our tests on four layered semiconductors, that index less the one within the layers was 0.2 to 0.6 too high, so a large birefringence may be half the real one, and a small one many times too small or of the wrong sign. If p, d or f levels of Pb form a band edge, spin–orbit coupling mixes them, which can brighten a weak or forbidden transition, though not one that parity forbids, and can shrink the spread between polarisations.", "The onsets share the error of HSE06's gap. In our tests on 150 semiconductors to which it gave 1 to 4 eV, HSE06 missed the measured gap by 0.3 eV on average, and was up to about 1 eV too narrow in ionic ones.", "In our tests on five halides of Tl or Pb, HSE06's gap with the coupling was 0.4 to 1.0 eV narrower than the measured one.", "Coordinates of k are in the reciprocal axes of the conventional cell."], "caution": "Some of these results are doubtful; see the notes after them.", "values": {"refractive_index_at_long_wavelengths": 2.71, "electronic_permittivity": 7.34, "refractive_index_at_589_nm": 3.05, "refractive_index_at_589_nm_by_polarisation": {"nearly perpendicular to the bc plane": 2.78, "at 9° from c": 3.01, "along b": 3.32}, "birefringence_at_long_wavelengths": 0.334, "birefringence_at_589_nm": 0.542, "abbe_number": null, "onset_of_direct_absorption_at_1_per_μm_eV": 2.5, "onset_above_band_gap_eV": 0.7, "onset_of_direct_absorption_at_10_per_μm_eV": 2.92, "direct_absorption_at_589_nm_per_μm": 0, "efficiency_of_an_ideal_solar_cell_0.5_μm_thick_by_direct_absorption_percent": 9.4}, "structure": {"cell": {"a": 6.434, "b": 5.83, "c": 8.206, "beta": 97.36}, "sites": [["Pb", "2e", 0.255, 0.25, 0.4092], ["In", "2e", 0.0782, 0.25, 0.8526], ["Se", "2e", 0.8726, 0.25, 0.5606], ["Se", "2e", 0.933, 0.25, 0.1288], ["Br", "2e", 0.4661, 0.25, 0.8057]], "relaxed_in": "r²SCAN+rVV10", "starting_structure": "a calculated one from the Alexandria database"}, "ground_state": {"method": "r²SCAN+rVV10", "program": "dft", "energy_above_hull_meV_per_atom": 72, "magnetic_order": "none"}, "notes_on_the_results": {"notes": ["Every transition is moved up by 0.41 eV, which makes the least direct gap 2.20 eV, as in HSE06. The band gap in HSE06 is 1.79 eV, and without phonons nothing is absorbed between the two.", "The transition across r²SCAN+rVV10's least direct gap, at a point near k = (0.26, 0, 0.04), is weak: its Kane energy 2|p|²/m is 0.07 eV, as a mean over polarisations. The first transition at that point whose mean Kane energy is 1 eV or more lies 0.70 eV higher.", "Some polarisation reaches 1 per μm at 2.41 eV, and at 2.62 eV all of them do, a spread of 0.21 eV. The first polarisation lies at 32° from a and the last along b, 90° apart.", "Up to 9 eV, the mean ε₂, smoothed by 0.1 eV, has a peak of 11 at 4.3 eV.", "The mean index rises by 0.3967 from 656 to 486 nm, for an Abbe number of 5.2, which doesn't count, since the crystal absorbs at or near those wavelengths.", "Sunlight (AM1.5G) offers 19.8 mA/cm² above the band gap of 1.79 eV, of which a film 500 nm thick on a mirror, with no reflection at its front, absorbs 6.9 by direct transitions. With only the radiative loss of a perfect absorber with that gap, a film's efficiency would be 9.4%. With so indirect a gap a real film also absorbs with a phonon's help, as silicon does, and could be far more efficient.", "Spin–orbit coupling, which is left out, narrows the least direct gap by 0.14 eV, and may move the onsets by as much. The absorption at 589 nm could then be much stronger.", "The remaining notes are on the crystal's structure and ground state.", "Spin–orbit coupling narrows the gap in r²SCAN+rVV10 little, if at all. In our tests on such compounds of Pb, Bi or Po, that gap was typically 20 to 30% narrower than HSE06's, which may itself be too wide."]}, "run_times": {"this_property": ["HSE06 single point with band energies (10 atoms, 54 k-points, bands at 8 k-points): 31 s on 16 vCPUs (Intel Xeon).", "r²SCAN+rVV10 single point with independent-particle optics (10 atoms, 60 k-points, 30-point k-mesh for the optics, 120 bands, k·p interpolation between the k-points): 67 s on 4 vCPUs (Intel Xeon).", "r²SCAN+rVV10 single point with independent-particle optics (10 atoms, 60 k-points, 1 k-point for the optics, 20 empty bands): 36 s on 4 vCPUs (Intel Xeon).", "Together these used 15 vCPU-minutes."]}}